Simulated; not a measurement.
{"formula": "VWO4", "space_group": "Cmmm", "property": "Raman spectrum", "method": {"name": "harmonic modes at Γ, from force constants by displacements in r²SCAN+U", "program": "The DFT code, with our own scripts for the modes and their symmetries", "known_error": "In our tests on 11 magnets with a gap, ten of them with a U, half of 62 measured Raman lines were met within 1.2%, and nine in ten within 3.8%."}, "notes": ["Only a few kinds of bond are examined in naming a mode's motion, so it may also stretch others.", "Scattering by magnons is left out.", "Wavevectors q are in the reciprocal axes of the conventional cell.", "The values leave out spin–orbit coupling.", "The remaining notes are on the crystal's structure and ground state.", "The gap in r²SCAN+U may be too narrow, but a U on Mo or W can also open a gap in a crystal that is really a metal.", "The magnetic orders were compared without spin–orbit coupling, which is strong on W, and can change which is lowest.", "r²SCAN+U can choose the wrong magnetic order, or give one to a crystal that really has none."], "caution": "The crystal's structure or ground state is in some doubt; see the notes after the results.", "values": {"lines_allowed_by_symmetry": 6, "strongest_line_cm-1": null, "strongest_line_percent_of_area": null, "strongest_line_efficiency_1e-9_per_cm_per_sr": null, "total_efficiency_1e-9_per_cm_per_sr": null, "lines": [{"frequency_cm-1": 164, "symmetry": "B1g", "kinetic_energy_and_motion": "O 100%"}, {"frequency_cm-1": 289, "symmetry": "B2g", "kinetic_energy_and_motion": "O 100%; stretches V–O"}, {"frequency_cm-1": 415, "symmetry": "B1g", "kinetic_energy_and_motion": "O 100%"}, {"frequency_cm-1": 571, "symmetry": "B3g", "kinetic_energy_and_motion": "O 100%; stretches W–O"}, {"frequency_cm-1": 630, "symmetry": "Ag", "kinetic_energy_and_motion": "O 100%; stretches W–O and V–O"}, {"frequency_cm-1": 815, "symmetry": "Ag", "kinetic_energy_and_motion": "O 100%; stretches W–O and V–O"}], "optical_modes_by_where_symmetry_allows_them": {"Raman": "2Ag + 2B1g + B2g + B3g", "infrared": "3B1u + 3B2u + 3B3u"}}, "structure": {"cell": {"a": 6.41, "b": 6.487, "c": 3.152}, "sites": [["V", "2a", 0, 0, 0], ["W", "2c", 0.5, 0, 0.5], ["O", "4h", 0.2034, 0, 0.5], ["O", "4i", 0, 0.305, 0]], "relaxed_in": "r²SCAN+U (U = 1 eV on V and 3 eV on W)", "starting_structure": "a guess, made by putting other elements into another crystal's structure, and relaxing or resizing it with learned potentials"}, "ground_state": {"method": "r²SCAN+U", "program": "dft", "energy_above_hull_meV_per_atom": 0, "magnetic_order": "ferromagnetic"}, "notes_on_the_results": {"notes": ["The lines' areas aren't calculated. The DFT code gives a magnet's only in a GGA, and in PBEsol without a U this one has no gap, or almost none.", "Its harmonic spectrum, by frozen waves, has a mode of 736i cm⁻¹ at q = (0, 0, 1/2), so the crystal may distort at 0 K, and all of this is for the undistorted structure. With a Hubbard U, so large an imaginary mode, beside unusually noisy force constants, probably means that the electrons' calculated state is itself unstable, or nearly so, to an order of charges or orbitals that its cell or symmetry leaves out. It then doesn't show that the real crystal distorts. The numbers here are for that same state, and may be far off.", "The remaining notes are on the crystal's structure and ground state.", "The gap depends on the magnetic order: on the k-points of the final runs in r²SCAN+U, an order with opposed spins at +10.0 meV per V or W atom has a gap about 0.6 eV wider than the given order's.", "A U works against bonds between atoms of Mo or W, and favours moments in their place. In this crystal, atoms of Mo or W have moments, and their polyhedra share edges or faces. Not all such neighbours really bond. But if these do, their moments, their couplings and the gap may be false, and a form with shorter bonds may be more stable. An oxide may also seem much more stable than it is: of 36 with such moments, the U lowered the energy above the hull in 28, and by over 100 meV per atom in 11."]}, "run_times": {"this_property": ["r²SCAN+U finite-difference Γ-point phonons with their ground state (6 atoms, 320 k-points, spin-polarised): 53 s on 16 vCPUs (AMD EPYC).", "PBEsol single point (6 atoms, 128 k-points, spin-polarised): 6 s on 4 vCPUs (AMD EPYC).", "Together these used 15 vCPU-minutes."]}}